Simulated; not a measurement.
{"formula": "Li2V3O6", "space_group": "P1", "property": "effective masses", "method": {"name": "r²SCAN+U without spin–orbit coupling or phonons, as the bare bands' conductivity masses, averaged over each edge's carriers at 300 K", "program": "The DFT code and BoltzTraP2 26.3.1"}, "notes": ["A carrier's mass is the harmonic mean over directions.", "The distance to the next band is the least at one k-point, among the states within 0.1 eV of the edge.", "The moments are held in their order, which a real crystal may have lost at 300 K. Another order, even of nearly the same energy, can halve or double a heavy mass.", "Values are capped at 50 mₑ. A heavier mass is only rough, and the interpolation's noise can make it far too light.", "These masses can depend strongly on the U, and with the same U two codes differed by a quarter in one of our tests. Real carriers in such a crystal may hop as small polarons, which are left out.", "The remaining notes are on the crystal's structure and ground state.", "In our tests on oxides, the gap in r²SCAN with a U missed measured ones by 0.5 eV on average, and was about as often too wide as too narrow.", "r²SCAN+U can choose the wrong magnetic order, or give one to a crystal that really has none.", "With a U, an order of the d orbitals can distort a crystal far more than it really does."], "caution": "Some of these results are doubtful; see the notes after them.", "values": {"electron_mass_mₑ": 35, "electron_masses_by_direction_mₑ": {"at 5° from [111]": 17, "at 17° from a": 42, "at 9° from [1−11]": "over 50"}, "electron_density_of_states_mass_mₑ": 21, "effective_density_of_conduction_states_at_300_K_per_cm3": 2.4e+21, "distance_to_the_next_conduction_band_of_its_spin_eV": 0.06, "hole_mass_mₑ": 5.1, "hole_masses_by_direction_mₑ": {"along [1−1−1]": 2.1, "at 21° from the normal to the bc plane": 12, "at 10° from [01−1]": "over 50"}, "hole_density_of_states_mass_mₑ": 7.5, "effective_density_of_valence_states_at_300_K_per_cm3": 5.2e+20, "distance_to_the_next_valence_band_of_its_spin_eV": 0.05}, "structure": {"cell": {"a": 2.95, "b": 6.007, "c": 6.411, "alpha": 103.98, "beta": 103.19, "gamma": 90.1}, "sites": [["Li", "1a", 0, 0, 0], ["Li", "1a", 0.3202, 0.6354, 0.6527], ["V", "1a", 0.0133, 0.4698, 0.0104], ["V", "1a", 0.3427, 0.1673, 0.6432], ["V", "1a", 0.6527, 0.8202, 0.3279], ["O", "1a", 0.16, 0.037, 0.3254], ["O", "1a", 0.1627, 0.6034, 0.3284], ["O", "1a", 0.489, 0.2357, 0.9705], ["O", "1a", 0.5149, 0.7177, 0.0144], ["O", "1a", 0.84, 0.9201, 0.6399], ["O", "1a", 0.844, 0.4005, 0.6817]], "relaxed_in": "r²SCAN+U (U = 1 eV on V)", "starting_structure": "a calculated one from the Materials Project"}, "ground_state": {"method": "r²SCAN+U", "program": "dft", "energy_above_hull_meV_per_atom": 54, "magnetic_order": "antiferromagnetic"}, "notes_on_the_results": {"notes": ["Electrons: 16.9 mₑ at 5° from [111], 42.3 at 17° from a and 340 at 9° from [1−11], with a harmonic mean of 34.9. Their density-of-states mass, with all bands and valleys, is 20.9 mₑ. At the edge's own wavevector, the next band of its spin lies 0.21 eV higher. Among the states within 0.1 eV of the edge, that vertical distance falls to about 0.06 eV.", "Holes: 2.07 mₑ along [1−1−1], 11.7 at 21° from the normal to the bc plane and 50 at 10° from [01−1], with a harmonic mean of 5.10. Their density-of-states mass, with all bands and valleys, is 7.55 mₑ. At the edge's own wavevector, the next band of its spin lies 0.13 eV lower. Among the states within 0.1 eV of the edge, that vertical distance falls to about 0.05 eV.", "The gap of these bands, 0.87 eV, is well under HSE06's, 2.06, but HSE06 can overstate the gaps of such compounds, so either may be the nearer.", "The magnetic cell is twice as large as the crystal's primitive cell. That folds the bands, so the next band can be the same one, brought from another wavevector.", "The remaining notes are on the crystal's structure and ground state.", "The crystal's structure is within 0.1 Å of space group C2.", "The crystal's relaxation began in space group C2/m with 11 atoms in the primitive cell, and didn't keep that symmetry.", "Against the structure on which the magnetic orders were first compared, the lowest one's relaxation strains the crystal by up to 1.5% and shifts atoms by up to 0.06 Å."], "on_the_method": {"known_error": "We have no test on magnets or on bands as narrow as its electrons' and holes', whose masses depend strongly on the functional and the U, and whose real carriers often hop as small polarons."}}, "run_times": {"this_property": ["r²SCAN+U single point with band energies, 5 runs (22 atoms, 240 k-points, spin-polarised): from 80 s (bands at 300 k-points) to 2.7 min (bands at 185 k-points) on 16 vCPUs (Intel Xeon), summing to 9.3 min.", "BoltzTraP2, band interpolation and Boltzmann transport (22 atoms, 14 bands, 573 irreducible k-points): 13 s on 4 vCPUs (AMD EPYC).", "Together these used 2.5 vCPU-hours."]}}